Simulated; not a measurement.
{"formula": "ScZrPd2", "space_group": "Cmcm", "property": "electric field gradients and quadrupole couplings", "method": {"name": "r²SCAN", "program": "our DFT code", "known_error": "In our tests on 74 crystals, 83 quadrupole couplings of various elements lay typically 10% from the measured ones, and within 25% four times in five, though small ones can be far off."}, "notes": ["The gradients are for atoms at rest. Vzz is the tensor's principal value of largest size. A coupling is the size of eQVzz/h, for the isotope's tabulated quadrupole moment Q (Stone, IAEA, INDC(NDS)-0833, 2021). A site's number counts its element's sites in the structure's order."], "caution": "Some of these results are doubtful; see the notes after them.", "structure": {"cell": {"a": 3.347, "b": 19.476, "c": 4.527}, "sites": [["Sc", "4c", 0, 0.0572, 0.25], ["Zr", "4c", 0, 0.8076, 0.25], ["Pd", "4c", 0, 0.4335, 0.25], ["Pd", "4c", 0, 0.6689, 0.25]], "relaxed_in": "r²SCAN", "starting_structure": "a calculated one from the Alexandria database"}, "values": {"sites": {"Sc": {"Vzz_1e21_V_per_m2": -0.59, "asymmetry": 0.15, "Vzz_axis": "along a", "isotope": "45Sc", "quadrupole_coupling_size_MHz": 3.14, "highest_NQR_line_MHz": 0.67}, "Zr": {"Vzz_1e21_V_per_m2": -1.32, "asymmetry": 0.6, "isotope": "91Zr", "quadrupole_coupling_size_MHz": 5.6, "highest_NQR_line_MHz": 1.58}, "Pd1": {"Vzz_1e21_V_per_m2": -4.18, "asymmetry": 0.17, "isotope": "105Pd", "quadrupole_coupling_size_MHz": 66.7, "highest_NQR_line_MHz": 19.9}, "Pd2": {"Vzz_1e21_V_per_m2": -7.53, "asymmetry": 0.17, "isotope": "105Pd", "quadrupole_coupling_size_MHz": 120, "highest_NQR_line_MHz": 35.8}}}, "ground_state": {"method": "r²SCAN", "program": "our DFT code", "energy_above_hull_meV_per_atom": 25, "magnetic_order": "none"}, "notes_on_the_results": {"notes": ["The gradient at Pd1 and Pd2 is what is left of large parts that cancel. In our repeats of gradients over 0.3 × 10²¹ V/m² that passed our other checks, our DFT code's and VASP's sizes differed by over a quarter at 3 of 36 sites of Pd and 12 of 55 of Pt.", "At Zr, Pd1 and Pd2, a coarser mesh of k-points may change the gradient by up to a quarter, or by 0.04 × 10²¹ V/m² where it is small."]}, "run_times": {"this_property": ["Our DFT code, r²SCAN single point with electric field gradients, 2 runs (8 atoms): 15 s (1,280 k-points) and 22 s (2,750 k-points) on 16 vCPUs (AMD EPYC)."]}}